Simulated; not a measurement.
{"series": "Ions by the loss of Cl from InCl(OH)ₙ, in the gas", "what_changes": "the number of OH ligands, n", "about": "These values are gathered from the members' own records, and the series may have further members that aren't given here. A pair of members is compared in the methods that have both. The methods disagree on it if two put it in opposite orders, each by more than any stated margin, and it's otherwise too close to tell if one is within that margin. Signs are counted likewise. A percentage is null where the mean size is within the margin. Agreement between methods doesn't show that they're right.", "quantities": [{"quantity": "the threshold at 0 K of dissociative attachment, with the electron on what is lost, in eV", "methods_and_checks": ["A threshold is the least energy that an electron has to bring for the parts at rest, with no barrier or resonance calculated, and a negative one means that the step gives out energy. Single points in PySCF, in a triple-zeta basis with diffuse functions (quadruple zeta for CCSD(T)), on ωB97X-D3(BJ) structures, with a shared spin–orbit shift and, unless the value is vertical, zero-point energy. A member may never have been made. Each ion has the lowest form that any start reached. Other isomers weren't searched for, and may lie lower. Thresholds of attachment aren't checked against measurements."], "members": [{"member": "e⁻ + InCl(OH) → In(OH) + Cl⁻", "ωB97M-V": -1.58, "PBE0-D3(BJ)": -1.44, "r²SCAN-D4": -1.36, "B2GP-PLYP-D3(BJ)": -1.61, "CCSD(T)": -1.62}, {"member": "e⁻ + InCl(OH)2 → In(OH)2 + Cl⁻", "ωB97M-V": 0.2, "PBE0-D3(BJ)": 0.17, "r²SCAN-D4": 0.1, "B2GP-PLYP-D3(BJ)": 0.2, "CCSD(T)": 0.26}], "agreement": {"margin": 0.05, "all methods": {"on_each_member's_sign": {"agree": 2, "disagree": 0}, "on_each_pair's_order": {"agree": 1, "disagree": 0}}, "PBE0-D3(BJ) against ωB97M-V": {"on_each_member's_sign": {"agree": 2, "disagree": 0}, "on_each_pair's_order": {"agree": 1, "disagree": 0}, "mean_difference": 0.055, "mean_absolute_difference_as_percent_of_the_mean_size": 9.6, "mean_absolute_difference_in_changes_between_members_as_percent_of_their_mean_size": 9.6}, "r²SCAN-D4 against ωB97M-V": {"on_each_member's_sign": {"agree": 2, "disagree": 0}, "on_each_pair's_order": {"agree": 1, "disagree": 0}, "mean_difference": 0.06, "mean_absolute_difference_as_percent_of_the_mean_size": 18.0, "mean_absolute_difference_in_changes_between_members_as_percent_of_their_mean_size": 18.0}, "B2GP-PLYP-D3(BJ) against ωB97M-V": {"on_each_member's_sign": {"agree": 2, "disagree": 0}, "on_each_pair's_order": {"agree": 1, "disagree": 0}, "mean_difference": -0.015, "mean_absolute_difference_as_percent_of_the_mean_size": 1.7, "mean_absolute_difference_in_changes_between_members_as_percent_of_their_mean_size": 1.7}, "CCSD(T) against ωB97M-V": {"on_each_member's_sign": {"agree": 2, "disagree": 0}, "on_each_pair's_order": {"agree": 1, "disagree": 0}, "mean_difference": 0.01, "mean_absolute_difference_as_percent_of_the_mean_size": 5.6, "mean_absolute_difference_in_changes_between_members_as_percent_of_their_mean_size": 5.6}}}, {"quantity": "the threshold at 0 K of dissociative ionisation, in eV", "methods_and_checks": ["A threshold is the least energy that an electron has to bring for the parts at rest, with no barrier or resonance calculated, and a negative one means that the step gives out energy. Single points in PySCF, in a triple-zeta basis with diffuse functions (quadruple zeta for CCSD(T)), on ωB97X-D3(BJ) structures, with a shared spin–orbit shift and, unless the value is vertical, zero-point energy. A member may never have been made. Each ion has the lowest form that any start reached. Other isomers weren't searched for, and may lie lower. The check that follows covers only the members that are marked as within it. On 16 measured thresholds of dissociative ionisation (of halomethanes, three hydrides and three carbonyls), ωB97M-V is off by a mean of 0.25 eV (2.1%), which passes the limit of 3% that was set beforehand, as do its trends."], "members": [{"member": "e⁻ + InCl(OH) → In(OH)⁺ + Cl + 2 e⁻", "ωB97M-V": 11.11, "PBE0-D3(BJ)": 11.04, "r²SCAN-D4": 11.16, "B2GP-PLYP-D3(BJ)": 11.05, "CCSD(T)": 11.07}, {"member": "e⁻ + InCl(OH)2 → In(OH)2⁺ + Cl + 2 e⁻", "ωB97M-V": 11.48, "PBE0-D3(BJ)": 11.41, "r²SCAN-D4": 11.48, "B2GP-PLYP-D3(BJ)": 11.42, "CCSD(T)": 11.49}], "agreement": {"margin": 0.05, "all methods": {"on_each_member's_sign": {"agree": 2, "disagree": 0}, "on_each_pair's_order": {"agree": 1, "disagree": 0}}, "PBE0-D3(BJ) against ωB97M-V": {"on_each_member's_sign": {"agree": 2, "disagree": 0}, "on_each_pair's_order": {"agree": 1, "disagree": 0}, "mean_difference": -0.07, "mean_absolute_difference_as_percent_of_the_mean_size": 0.6, "mean_absolute_difference_in_changes_between_members_as_percent_of_their_mean_size": 0.0}, "r²SCAN-D4 against ωB97M-V": {"on_each_member's_sign": {"agree": 2, "disagree": 0}, "on_each_pair's_order": {"agree": 1, "disagree": 0}, "mean_difference": 0.025, "mean_absolute_difference_as_percent_of_the_mean_size": 0.2, "mean_absolute_difference_in_changes_between_members_as_percent_of_their_mean_size": 13.5}, "B2GP-PLYP-D3(BJ) against ωB97M-V": {"on_each_member's_sign": {"agree": 2, "disagree": 0}, "on_each_pair's_order": {"agree": 1, "disagree": 0}, "mean_difference": -0.06, "mean_absolute_difference_as_percent_of_the_mean_size": 0.5, "mean_absolute_difference_in_changes_between_members_as_percent_of_their_mean_size": 0.0}, "CCSD(T) against ωB97M-V": {"on_each_member's_sign": {"agree": 2, "disagree": 0}, "on_each_pair's_order": {"agree": 1, "disagree": 0}, "mean_difference": -0.015, "mean_absolute_difference_as_percent_of_the_mean_size": 0.2, "mean_absolute_difference_in_changes_between_members_as_percent_of_their_mean_size": 13.5}}}, {"quantity": "the threshold at 0 K of dissociative attachment, with the electron on what remains, in eV", "methods_and_checks": ["A threshold is the least energy that an electron has to bring for the parts at rest, with no barrier or resonance calculated, and a negative one means that the step gives out energy. Single points in PySCF, in a triple-zeta basis with diffuse functions (quadruple zeta for CCSD(T)), on ωB97X-D3(BJ) structures, with a shared spin–orbit shift and, unless the value is vertical, zero-point energy. A member may never have been made. Each ion has the lowest form that any start reached. Other isomers weren't searched for, and may lie lower. Thresholds of attachment aren't checked against measurements."], "members": [{"member": "e⁻ + InCl(OH) → In(OH)⁻ + Cl", "ωB97M-V": 1.97, "PBE0-D3(BJ)": 1.93, "r²SCAN-D4": 2.0, "B2GP-PLYP-D3(BJ)": 1.87, "CCSD(T)": 1.83}, {"member": "e⁻ + InCl(OH)2 → In(OH)2⁻ + Cl", "ωB97M-V": 1.39, "PBE0-D3(BJ)": 1.42, "r²SCAN-D4": 1.41, "B2GP-PLYP-D3(BJ)": 1.29, "CCSD(T)": 1.32}], "agreement": {"margin": 0.05, "all methods": {"on_each_member's_sign": {"agree": 2, "disagree": 0}, "on_each_pair's_order": {"agree": 1, "disagree": 0}}, "PBE0-D3(BJ) against ωB97M-V": {"on_each_member's_sign": {"agree": 2, "disagree": 0}, "on_each_pair's_order": {"agree": 1, "disagree": 0}, "mean_difference": -0.005, "mean_absolute_difference_as_percent_of_the_mean_size": 2.1, "mean_absolute_difference_in_changes_between_members_as_percent_of_their_mean_size": 12.1}, "r²SCAN-D4 against ωB97M-V": {"on_each_member's_sign": {"agree": 2, "disagree": 0}, "on_each_pair's_order": {"agree": 1, "disagree": 0}, "mean_difference": 0.025, "mean_absolute_difference_as_percent_of_the_mean_size": 1.5, "mean_absolute_difference_in_changes_between_members_as_percent_of_their_mean_size": 1.7}, "B2GP-PLYP-D3(BJ) against ωB97M-V": {"on_each_member's_sign": {"agree": 2, "disagree": 0}, "on_each_pair's_order": {"agree": 1, "disagree": 0}, "mean_difference": -0.1, "mean_absolute_difference_as_percent_of_the_mean_size": 6.0, "mean_absolute_difference_in_changes_between_members_as_percent_of_their_mean_size": 0.0}, "CCSD(T) against ωB97M-V": {"on_each_member's_sign": {"agree": 2, "disagree": 0}, "on_each_pair's_order": {"agree": 1, "disagree": 0}, "mean_difference": -0.105, "mean_absolute_difference_as_percent_of_the_mean_size": 6.2, "mean_absolute_difference_in_changes_between_members_as_percent_of_their_mean_size": 12.1}}}]}